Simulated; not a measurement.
{"formula": "VFePd2", "space_group": "P4/mmm", "property": "Bader charges", "method": {"name": "r²SCAN, with Bader's analysis of the density", "program": "our DFT code", "known_error": "In our tests on over 100 crystals, our DFT code's and VASP's mean charges of an element differed by 0.01 e in the median, and by about 0.3 e at most, in perchlorates, where our DFT code's match a calculation with all the electrons."}, "notes": ["A Bader charge is not an oxidation state: in a salt it's usually smaller, and in an alloy it also counts how the atoms share the space.", "Our own script averages the atoms' charges, and gives any maximum of the density on a bond between two like atoms of a non-metal or metalloid to those atoms.", "Electrons between the atoms, as in an electride, count as an atom's unless the density has a maximum there.", "The remaining notes are on the crystal's structure and ground state.", "r²SCAN puts the magnetic metals Cr, Fe and Co too low in energy beside many of their compounds, so one that has been made can seem unstable, most of all where that element is among its competing phases.", "r²SCAN can give a metal moments that are too large, or that the real one lacks, and can choose the wrong order."], "structure": {"cell": {"a": 3.833, "c": 3.818}, "sites": [["V", "1a", 0, 0, 0], ["Fe", "1c", 0.5, 0.5, 0], ["Pd", "2e", 0, 0.5, 0.5]], "relaxed_in": "r²SCAN", "starting_structure": "a calculated one from the Alexandria database"}, "values": {"mean_charges_e": {"V": 1.09, "Fe": 0.36, "Pd": -0.73}, "mean_basin_volumes_Å3": {"V": 10.4, "Fe": 12.0, "Pd": 16.9}}, "ground_state": {"method": "r²SCAN", "program": "our DFT code", "energy_above_hull_meV_per_atom": 5, "magnetic_order": "ferrimagnetic"}, "run_times": {"this_property": ["Our DFT code, r²SCAN single point with Bader charges (4 atoms, 3,456 k-points, spin-polarised): 2.2 min on 4 vCPUs (Intel Xeon)."]}}